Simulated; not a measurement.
{"formula": "HfAs8O18", "space_group": "C2/c", "property": "point defect", "of": {"defect": "N on O's site", "site": ["O", "8f", 0.0458, 0.4593, 0.1542]}, "method": {"name": "HSE06 supercell at one k-point, with the atoms held where r²SCAN left them after a search in PBEsol, and corrected for its size", "program": "VASP 6.6.1, with our DFT code for the band gap and the permittivities, and pydefect 0.10.1 for the correction"}, "notes": ["VASP then ran HSE06 on three of the defect's structures and on the perfect cell, with the atoms held. Those are the states that were stable in r²SCAN or might become so, and the hybrid hasn't tested any other charge. The valence-band top is the perfect cell's highest level, moved by r²SCAN's step from its k-point to the true top, and the gap of 5.1 eV is HSE06's by our DFT code. These values leave out spin–orbit coupling, which hardly changes the ground state's gap.", "Only the nearest neighbours are listed, so longer bonds may be left out.", "The remaining notes are on the crystal's structure and ground state.", "The gap in r²SCAN is typically 20 to 30% too narrow, by our tests."], "caution": "Some of these results are doubtful; see the notes after them.", "values": {"host_band_gap_eV": 5.14, "stable_charges": [1, 0, -1], "transition_levels": [{"charges": "+1/0", "above_valence_band_eV": 1.41, "below_conduction_band_eV": 3.73}, {"charges": "0/-1", "above_valence_band_eV": 1.62, "below_conduction_band_eV": 3.52}]}, "structure": {"cell": {"a": 17.928, "b": 4.88, "c": 17.132, "beta": 98.29}, "sites": [["Hf", "4e", 0, 0.2089, 0.25], ["As", "8f", 0.0029, 0.284, 0.6007], ["As", "8f", 0.125, 0.3014, 0.4823], ["As", "8f", 0.1425, 0.2919, 0.7741], ["As", "8f", 0.1953, 0.3327, 0.1364], ["O", "8f", 0.0355, 0.0245, 0.8559], ["O", "8f", 0.0458, 0.4593, 0.1542], ["O", "8f", 0.0672, 0.1385, 0.5476], ["O", "8f", 0.0687, 0.3878, 0.9718], ["O", "8f", 0.0898, 0.4639, 0.3072], ["O", "8f", 0.0984, 0.0259, 0.7276], ["O", "8f", 0.1955, 0.4354, 0.5558], ["O", "8f", 0.2021, 0.1931, 0.8572], ["O", "8f", 0.206, 0.4108, 0.7153]], "relaxed_in": "r²SCAN", "starting_structure": "a guess, made by putting other elements into another crystal's structure, and relaxing or resizing it with learned potentials"}, "ground_state": {"method": "r²SCAN", "program": "our DFT code", "energy_above_hull_meV_per_atom": 0, "magnetic_order": "none"}, "notes_on_the_results": {"notes": ["Charges from +1 to −1 were calculated, in a supercell of 108 atoms whose images lie 9.3 Å apart. There, at one mean-value k-point, away from Γ, VASP relaxed twelve defect structures with PBEsol, and then, with r²SCAN, the best at each charge that the defect held. A relaxation stops, often at its first step in the second functional, once it is predicted to gain under 4 meV more in the first or 8 meV in the second, and that gain is counted. One that runs out of steps may have up to 50 meV left. The size correction (after Kumagai and Oba) uses a static permittivity of 8.6 to 10.4 by axis. Of three sites it is on the one that is lowest at a charge of −1, by 0.04 and 0.38 eV in PBEsol. Its other charges were started only there, and on another site its levels may differ. Of the nine sites that O has, only three were calculated.", "As the Fermi level rises through the gap, the defect's charge goes from +1 to 0, then −1. (+1/0) lies 1.41 eV above the valence-band top and 3.73 eV below the conduction-band bottom. (0/−1) lies 1.62 eV above the valence-band top and 3.52 eV below the conduction-band bottom.", "Counting from the valence-band top, the study from r²SCAN's energies, in the same gap, has (+1/0) at 1.22 eV; (0/−1) at 1.66 eV.", "At a charge of −1, it has 2 As at 1.75 to 2.02 Å, where O had 1 As at 1.67 Å, and lies 0.4 Å off the site. At a charge of 0, with one unpaired electron and 76% of the atoms' spin on one N, it has 1 As at 1.78 Å, where O had 1 As at 1.67 Å. At a charge of +1, it has 2 As at 1.82 Å, where O had 1 As at 1.67 Å, and lies 0.3 Å off the site, and one O atom has moved 1.1 Å towards the defect's site.", "The charge 0 is stable by only 0.11 eV, which is within this method's error, so it may not be stable at all. HSE06 often makes so wide a gap too narrow, by a few tenths of an eV or, in the widest, by over 2 eV, so levels may lie further from one edge or both than is given, and one just inside the true gap may be missed."], "on_the_method": {"known_error": "Only two deep acceptors' levels were checked, which were 0.06 and 0.13 eV deeper than measured."}}, "run_times": {"this_property": ["Our DFT code, HSE06 single point with band energies (54 atoms, 15 k-points, bands at 5 k-points): 4.8 min on 32 vCPUs (AMD EPYC).", "Our DFT code, r²SCAN single point with band energies (54 atoms, 36 k-points, bands at 4 k-points): 12 s on 16 vCPUs (AMD EPYC).", "Our DFT code, r²SCAN DFPT Γ-point phonons, permittivity and Born charges with their ground state (54 atoms, 15 k-points, further k-points of its own for the field's response): 7.5 min on 16 vCPUs (Intel Xeon).", "pydefect, finite-size charge corrections, 13 runs: 2 to 3 s each on 4 vCPUs, summing to 35 s.", "Its runs, timed or not, include those on the perfect crystal, and the semilocal search for the defect's structures."]}}